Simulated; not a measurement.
{"formula": "CeFeGeH2", "space_group": "P6_3/mmc", "property": "altermagnetism and spin splitting", "method": {"name": "r²SCAN", "program": "dft", "known_error": "Its classing of a given order agreed with a second analysis for all 137 antiferromagnets in our tests, so it is as sure as the calculated order and structure."}, "notes": ["The remaining notes are on the crystal's structure and ground state.", "r²SCAN leaves the 4f electron of trivalent Ce at the Fermi level, which can make an insulator a metal. A partly filled 4f shell has several states in r²SCAN, and a calculation can end in one that is up to 0.1 eV per atom above the lowest.", "r²SCAN can give a metal moments that are too large, or that the real one lacks, and can choose the wrong order."], "caution": "The crystal's structure or ground state is in some doubt; see the notes after the results.", "structure": {"cell": {"a": 4.177, "c": 8.656}, "sites": [["Ce", "2a", 0, 0, 0], ["Fe", "2c", "1/3", "2/3", 0.25], ["Ge", "2d", "1/3", "2/3", 0.75], ["H", "4f", "1/3", "2/3", 0.0616]], "relaxed_in": "r²SCAN", "starting_structure": "a calculated one, made by putting other elements into a structure from the Materials Project or the Crystallography Open Database and relaxing it with the learned potential PET-OMat"}, "values": {"is_altermagnet": false, "largest_spin_moment_within_a_sphere_μB": 1.83, "best_other_order_less_best_altermagnet_meV_per_magnetic_atom": -90}, "ground_state": {"method": "r²SCAN", "program": "dft", "energy_above_hull_meV_per_atom": 34, "magnetic_order": "antiferromagnetic"}, "notes_on_the_results": {"notes": ["In the calculated order, Fe spins are opposed in 2/3 of the Fe–Fe pairs at 4.18 Å and in 2/3 at 4.95 Å. In the calculated order, Ce spins are opposed in 2/3 of the Ce–Ce pairs at 4.18 Å and in none at 4.33 Å. The real crystal's pattern can be another.", "It isn't an altermagnet, since a translation takes one spin's atoms to the other's, which makes the two spins' bands the same at every k-point. Of the orders that were searched, the best altermagnet lies 90 meV per Ce or Fe atom higher. That compares the best order of each sort on the structure and k-points of the search's rougher runs, and so leaves out what each gains by relaxing.", "The remaining notes are on the crystal's structure and ground state.", "In its magnetic order, a distortion strains the crystal by up to 1.0% and shifts atoms by up to 0.06 Å, which is averaged out in the structure that is given."]}}